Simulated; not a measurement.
{"formula": "Cs4U3Mo3O20", "space_group": "P1", "property": "relaxed structure and formation energy", "method": {"name": "r²SCAN", "program": "dft", "known_error": "On compounds of Pa to Cm in our tests, with or without rVV10, it missed over 50 measured formation enthalpies by 0.07 to 0.08 eV per atom and 147 volumes by 2.2% on average."}, "notes": ["The values with spin–orbit coupling rest on a further run, with no atom moved. All the others leave it out. With Pa to Cm we haven't tested the coupling's effect on the formation energy against measurement, and it can differ much between functionals and between programs.", "The hull is built from a list of measured and predicted phases of these elements, in the same method. Most of those were relaxed by a learned potential and then loosely by DFT, which in a few left the potential's cell as it was.", "In our tests the cohesive energies of 22 transition metals missed by 0.4 eV per atom on average, and a compound carries its elements' errors in proportion.", "In our tests the cohesive energies of Th to Cm missed by up to 1 eV per atom.", "A label such as Cs1 counts that element's sites, in the structure's order.", "The formation energy is relative to bcc Cs, α-U, bcc Mo and O₂ molecules.", "Our list of phases has no other structure of this formula, so none was compared.", "Uranium has no stable isotope, so this crystal is radioactive.", "Where empty 5f levels set the gap, that in r²SCAN can be far narrower than a hybrid functional's, and we haven't tested it against measurement.", "With spin–orbit coupling a gap in r²SCAN is usually too narrow, so it needn't be nearer the real one than the gap without."], "values": {"formation_energy_eV_per_atom": -2.7, "energy_above_hull_meV_per_atom": 0, "cohesive_energy_eV_per_atom": 5.79, "band_gap_eV": 2.43, "gap_is_direct": true, "least_direct_gap_eV": 2.43, "density_g_per_cm3": 5.34, "volume_Å3_per_atom": 19.23, "magnetic_order": "none", "formation_energy_with_spin_orbit_eV_per_atom": -2.713, "band_gap_with_spin_orbit_eV": 2.01, "least_direct_gap_with_spin_orbit_eV": 2.01, "dimensions_of_bonding": 3, "is_polar": true, "nearest_neighbours_Å": {"Mo–O": 1.72, "U–O": 1.81, "Cs–O": 3.04}, "neighbours": {"Cs1": "9 O at 3.05 to 3.34 Å [1 more O at 3.98 Å]", "Cs2": "11 O (6 at 3.04 to 3.16 and 5 at 3.68 to 3.93 Å) [2 more O at 4.25 to 4.28 Å]", "Cs3": "11 O at 3.09 to 3.85 Å and 2 Mo at 3.85 and 3.89 Å [1 more O at 4.11 Å]", "Cs4": "10 O at 3.08 to 3.93 Å [1 more O at 4.27 Å]", "U1, U2 and U3": "7 O (2 at 1.81 to 1.82 and 5 at 2.18 to 2.57 Å, the nearest two 176 to 178° apart)", "Mo1": "5 O (4 at 1.73 to 1.87 and 1 at 2.32 Å)", "Mo2 and Mo3": "4 O at 1.72 to 1.83 Å [MoO₄, with angles of 99 to 117°]", "O1 and O2": "1 Mo at 1.73 Å and 3 Cs (2 at 3.08 to 3.29 and 1 at 3.85 Å)", "O3, O4 and O16": "1 U at 1.82 Å and 3 Cs at 3.04 to 3.60 Å", "O5, O17 and O18": "1 U at 1.81 Å and 2 Cs at 3.05 to 3.35 Å", "O6": "1 Mo at 1.74 Å and 1 Cs at 3.32 Å", "O7": "2 U at 2.18 and 2.19 Å, 1 Mo at 2.32 Å and 1 Cs at 3.34 Å", "O8 and O15": "1 Mo at 1.83 to 1.87 Å, 2 U at 2.39 to 2.57 Å and 1 Cs at 3.37 to 3.41 Å", "O9, O11 and O13": "1 Mo at 1.78 to 1.80 Å, 1 U at 2.32 to 2.40 Å and 1 Cs at 3.20 to 3.55 Å", "O10": "1 Mo at 1.86 Å, 2 U at 2.50 and 2.51 Å and 1 Cs at 3.92 Å", "O12": "3 U (1 at 2.20, 1 at 2.25 and 1 at 2.26 Å)", "O14": "1 Mo at 1.80 Å, 1 U at 2.31 Å and 1 Cs at 3.09 Å", "O19": "1 Mo at 1.74 Å and 3 Cs (1 at 3.20, 1 at 3.24 and 1 at 3.29 Å)", "O20": "1 Mo at 1.72 Å and 2 Cs at 3.08 and 3.09 Å"}, "shortest_distances_of_other_pairs_Å": {"U–Mo": 3.53, "U–U": 3.84}, "lowest_mixture_of_other_formulas": [{"formula": "Cs2UMo2O10", "space_group": "Pbca", "share_of_atoms": 0.643, "formation_energy_eV_per_atom": -2.548}, {"formula": "Cs4U5O17", "space_group": "Pbcn", "share_of_atoms": 0.248, "formation_energy_eV_per_atom": -3.082}, {"formula": "Cs2U2Mo3O16", "space_group": "Pna2_1", "share_of_atoms": 0.11, "formation_energy_eV_per_atom": -2.608}], "energy_above_that_mixture_meV_per_atom": -13}, "measured": ["Measured at an unlisted temperature: a = 7.510 Å, b = 7.897 Å, c = 9.774 Å, α = 79.28°, β = 81.27° and γ = 87.25° (Krivovichev and Burns, The Canadian Mineralogist, 2002; COD 9004672). The relaxed volume is 2.5% larger. In the measured cell, the relaxed fractional coordinates put every atom within 0.10 Å of its measured place.", "Measured: volume 18.76 Å³/atom (diffraction)."], "structure": {"cell": {"a": 7.633, "b": 7.928, "c": 9.792, "alpha": 79.46, "beta": 81.96, "gamma": 87.88}, "sites": [["Cs", "1a", 0, 0, 0], ["Cs", "1a", 0.0064, 0.5317, 0.7733], ["Cs", "1a", 0.2085, 0.4606, 0.2383], ["Cs", "1a", 0.8819, 0.0128, 0.48], ["U", "1a", 0.4981, 0.7667, 0.8788], ["U", "1a", 0.5039, 0.2787, 0.8893], ["U", "1a", 0.5351, 0.5974, 0.5327], ["Mo", "1a", 0.3751, 0.0925, 0.6117], ["Mo", "1a", 0.4361, 0.9431, 0.2331], ["Mo", "1a", 0.7227, 0.4713, 0.1724], ["O", "1a", 0.1501, 0.0977, 0.6688], ["O", "1a", 0.2081, 0.9353, 0.2774], ["O", "1a", 0.2651, 0.7122, 0.9249], ["O", "1a", 0.2712, 0.3235, 0.9421], ["O", "1a", 0.2995, 0.5994, 0.524], ["O", "1a", 0.387, 0.1261, 0.43], ["O", "1a", 0.4188, 0.0375, 0.8454], ["O", "1a", 0.4739, 0.8719, 0.6377], ["O", "1a", 0.4827, 0.7973, 0.114], ["O", "1a", 0.4897, 0.2866, 0.6333], ["O", "1a", 0.5085, 0.1439, 0.1289], ["O", "1a", 0.5221, 0.5465, 0.7619], ["O", "1a", 0.5686, 0.8458, 0.3652], ["O", "1a", 0.5768, 0.4776, 0.3325], ["O", "1a", 0.5969, 0.4878, 0.0239], ["O", "1a", 0.7331, 0.8158, 0.8362], ["O", "1a", 0.7382, 0.2353, 0.846], ["O", "1a", 0.7732, 0.6018, 0.5275], ["O", "1a", 0.8536, 0.2868, 0.1945], ["O", "1a", 0.8693, 0.6388, 0.1403]], "relaxed_in": "r²SCAN", "before_relaxation": {"source": "a measured one from the Crystallography Open Database", "space_group": "P1", "cell": {"a": 7.51, "b": 7.897, "c": 9.774, "alpha": 79.28, "beta": 81.27, "gamma": 87.25}, "sites": [["Cs", "1a", 0, 0, 0], ["Cs", "1a", 0.0092, 0.5309, 0.7663], ["Cs", "1a", 0.2086, 0.4573, 0.2394], ["Cs", "1a", 0.8797, 0.0234, 0.479], ["U", "1a", 0.5006, 0.7663, 0.8718], ["U", "1a", 0.5079, 0.2807, 0.8808], ["U", "1a", 0.5399, 0.6014, 0.5254], ["Mo", "1a", 0.376, 0.0955, 0.6091], ["Mo", "1a", 0.4417, 0.9438, 0.2238], ["Mo", "1a", 0.7249, 0.4707, 0.1653], ["O", "1a", 0.1489, 0.1032, 0.6636], ["O", "1a", 0.2149, 0.9472, 0.2736], ["O", "1a", 0.2669, 0.7132, 0.9176], ["O", "1a", 0.2719, 0.3252, 0.9406], ["O", "1a", 0.3039, 0.6092, 0.5176], ["O", "1a", 0.3919, 0.1322, 0.4276], ["O", "1a", 0.4209, 0.0382, 0.8376], ["O", "1a", 0.4769, 0.8722, 0.6306], ["O", "1a", 0.4819, 0.7972, 0.1066], ["O", "1a", 0.4939, 0.2932, 0.6266], ["O", "1a", 0.5159, 0.1412, 0.1206], ["O", "1a", 0.5309, 0.5482, 0.7536], ["O", "1a", 0.5749, 0.8482, 0.3546], ["O", "1a", 0.5789, 0.4782, 0.3256], ["O", "1a", 0.5979, 0.4872, 0.0176], ["O", "1a", 0.7369, 0.8172, 0.8296], ["O", "1a", 0.7439, 0.2342, 0.8336], ["O", "1a", 0.7839, 0.6012, 0.5156], ["O", "1a", 0.8569, 0.2872, 0.1866], ["O", "1a", 0.8749, 0.6372, 0.1296]]}}, "notes_on_the_results": {"notes": ["DFT reaches this structure both by itself and after a learned potential has taken the relaxation's first steps. No distortion of lower symmetry was looked for, except any that an order of spins or orbitals brings, so the crystal may be unstable against one.", "Through their 7 O, U1 and U2 each share edges with 2 U and 1 Mo, and corners with 1 U and 2 Mo. Through its 7 O, U3 shares edges with 2 U, and corners with 4 Mo. Through its 5 O, Mo1 shares edges with 2 U, and corners with 2 U. Through their 4 O, Mo2 and Mo3 each share corners with 3 U. That count leaves out Cs.", "No moments survive from a start with parallel spins.", "The band gap is direct, at the zone-boundary point k = (0, 0, 0.5). Here k is in the reciprocal axes of the conventional cell."]}, "run_times": {"relaxation_and_ground_state": ["The learned potential PET-OMat, first guess at the structure, which DFT may not use (30 atoms): 14 s on 4 vCPUs (Intel Xeon).", "r²SCAN single point, 3 runs (30 atoms): from 55 s (18 k-points, spin-polarised) to 67 s (75 k-points) on 16 vCPUs (AMD EPYC), summing to 3.0 min.", "r²SCAN single point (30 atoms, 12 k-points): 47 s on 4 vCPUs (AMD EPYC).", "r²SCAN relaxation, 2 runs (30 atoms, 18 k-points): 1.9 min (7 steps) and 4.9 min (17 steps) on 16 vCPUs (AMD EPYC).", "r²SCAN single point with band energies, 2 runs (30 atoms, 18 k-points): 39 s (bands at 23 k-points) and 1.8 min (bands at 108 k-points) on 16 vCPUs (AMD EPYC).", "r²SCAN+SOC single point with band energies, 2 runs (30 atoms, 12 k-points): 3.4 min (bands at 13 k-points) and 86 min (with a search for the band edges over many further k-points) on 16 vCPUs (AMD EPYC).", "Together these used 27 vCPU-hours."]}}